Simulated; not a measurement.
{"formula": "SrAu2SnSe4", "space_group": "I222", "property": "point defect", "of": {"defect": "Sb on Sn's site"}, "method": {"name": "r²SCAN+rVV10 supercell at one k-point, searched from several starting structures in PBEsol, corrected for its size, and set against HSE06's band edges", "program": "VASP 6.6.1, with our DFT code for the band edges and the permittivity, and pydefect 0.10.1 for the correction"}, "notes": ["Charges from +1 to −3 were calculated, in a supercell of 48 atoms whose images lie 11.4 Å apart. There, at one mean-value k-point, away from Γ, VASP relaxed 19 defect structures with PBEsol, and then, with r²SCAN+rVV10, the best at each charge that the defect held. A relaxation stops, often at its first step in the second functional, once it is predicted to gain under 4 meV more in the first or 8 meV in the second, and that gain is counted. One that runs out of steps may have up to 50 meV left. The size correction (after Kumagai and Oba) uses a static permittivity of 9 to 20 by axis.", "Only the nearest neighbours are listed, so longer bonds may be left out."], "caution": "Some of these results are doubtful; see the notes after them.", "values": {"stable_charges": null, "transition_levels": null, "formation_energy_with_fermi_level_at_valence_band_top_eV": null, "formation_energy_with_fermi_level_in_mid_gap_eV": null}, "structure": {"cell": {"a": 6.806, "b": 7.849, "c": 8.288}, "sites": [["Sr", "2a", 0, 0, 0], ["Au", "4h", 0.5, 0.3105, 0], ["Sn", "2d", 0, 0.5, 0], ["Se", "8k", 0.2136, 0.3077, 0.1776]], "relaxed_in": "r²SCAN+rVV10", "starting_structure": "a calculated one, made by putting other elements into a structure from the Materials Project or the Crystallography Open Database and relaxing it with the learned potential PET-OMat"}, "ground_state": {"method": "r²SCAN+rVV10", "program": "our DFT code", "energy_above_hull_meV_per_atom": 54, "magnetic_order": "none"}, "notes_on_the_results": {"notes": ["The band edges are HSE06's, by our DFT code, 1.3 eV apart. Aligned by the mean electrostatic potential, HSE06's valence-band top lies 0.20 eV below r²SCAN+rVV10's, and its conduction-band bottom 0.21 eV above r²SCAN+rVV10's, whose gap is 0.90 eV with the supercell's settings. These values leave out spin–orbit coupling, which narrows the ground state's gap by 0.03 eV. Unless it is said below, a deep level stays put while those edges move, so its depth changes by that edge's shift.", "The defect's levels aren't settled, since at a charge of −2 the whole cell rearranged. Started from the same rearrangement, the perfect supercell gains nothing that matters in PBEsol, so the rearrangement is the defect's own, and reaches too far for this cell.", "The study goes on without counting those runs of the defect, so none of the numbers below is settled. As the Fermi level rises through the gap, the defect's charge goes from +1 to −1, then −3. (+1/−1) isn't settled: at a charge of 0, the search for a trapped hole found only one that has at most a quarter of its orbital on any one atom, and whose depth this method can't give. Such a carrier can still be a small polaron that one atom shares with its neighbours. By r²SCAN or r²SCAN+rVV10, with the self-interaction taken out, most that we examined had over two thirds of their orbital on seven atoms. Whatever that state's energy, the charges +1 and −1 cross 0.27 eV above the valence-band top and 1.04 eV below the conduction-band bottom, so the acceptor level is at least that deep. The charge of +1 may not be stable at all, since the state at a charge of 0 may lie lower. (−1/−3) lies 1.07 eV above the valence-band top and 0.24 eV below the conduction-band bottom. It takes more than one electron at once (negative U), and there the charge −2 lies 0.25 eV higher.", "At a charge of +1, it has 4 Se at 2.55 Å, where Sn had 4 Se at 2.56 Å. At a charge of −1, it has 4 Se at 2.64 to 2.84 Å, where Sn had 4 Se at 2.56 Å, and lies 0.6 Å off the site, and 2 Sr atoms have moved 0.7 to 0.8 Å towards the defect's site. At a charge of −3, it has 5 Se at 2.67 to 3.03 Å, where Sn had 4 Se at 2.56 Å, and lies 0.6 Å off the site, and 2 Se atoms have moved 0.8 Å off their sites.", "Formation energy, not settled: 0.40 eV with the Fermi level in mid-gap (0.52 eV at the valence-band top and −0.74 eV at the conduction-band bottom), under the conditions of growth that favour the defect most, with chemical potentials, counted from the elements at 0 K, of −0.47 eV for Sb and −0.98 eV for Sn, in equilibrium with elemental Au, solid AuSe from the Materials Project, solid SnSe₂ from the Materials Project, solid Sr₂SnSe₅ from the Materials Project and solid Sr₃Sb₄Se₉ (structure by analogy). Where the energy is below zero, the defect would form until it had moved the Fermi level. These energies put the crystal 54 meV per atom above its competing phases of other formulas, so it is taken as level with them, which narrows the chemical potentials' range or fixes them.", "At a charge of −3 the defect can capture a hole from the valence-band top, which frees 0.83 eV. Its luminescence isn't settled, since its levels aren't, so these numbers are only for information. The atoms then move, by 7.7 amu^½ Å in mass-weighted distance, and give 0.35 eV to phonons, so the emission peaks at 0.47 eV. By the forces that set off that motion, the phonons' mean energy is 13 meV, and so the Huang–Rhys factor is 26. That makes the band 0.16 eV wide at half its height in the cold, and 0.32 eV at 300 K. The two states' parabolas cross 0.16 eV up, which is the classical barrier to capture without light. Any error in HSE06's gap passes into these energies. This capture is at the level (−2/−3), 0.83 eV above the valence-band top and 0.49 eV below the conduction-band bottom. That isn't among the levels above, since the state at a charge of −2 misses being stable by 0.25 eV where it comes nearest. In that state, with one unpaired electron and 71% of the atoms' spin on one Sn and four Se, it has 5 Se at 2.69 to 3.11 Å, where Sn had 4 Se at 2.56 Å, and lies 0.6 Å off the site, and 2 Sr atoms have moved 0.6 to 0.8 Å off their sites.", "At a charge of −2 and −3 at least one starting structure didn't settle, or rearranged the whole cell, and is left out. That near the conduction-band bottom, and at so high a charge, (−1/−3) may not lie in the gap at all, given the error of the correction for the cell's size.", "These further numbers aren't settled. A state at a charge of 0 isn't counted, since a carrier might trap itself more deeply. Another state at a charge of −2 isn't counted, since the whole cell rearranged. If they are counted, then by r²SCAN+rVV10's own states, at +1, 0, −1, −2 and −3, the metastable (0/−1) lies 0.20 eV above the valence-band top, and the uncounted state at a charge of −2 misses being stable by 0.08 eV. At a charge of 0 the search for a trapped hole found one that is bound by 0.35 eV, but only 24% of it lies on its leading atom. The distortion that traps the hole costs 0.39 eV, so that its light would peak at 0.57 eV.", "The remaining notes are on the crystal's structure and ground state.", "At its size, the gap in r²SCAN+rVV10 is typically 20 to 40% too narrow, by our tests, and can be under half the real one."], "on_the_method": {"known_error": "Twenty donors' levels were 0.15 eV from measured ones on average, but the seven deeper than 0.1 eV were 0.4 off and the worst 1.4; formation energies were 0.5 eV off for Schottky and Frenkel pairs, nearly all in halides, and a like calculation of neutral oxygen vacancies was 0.8 eV off."}}, "run_times": {"this_property": ["Our DFT code, r²SCAN single point, 2 runs (8 atoms): 11 s (45 k-points) and 18 s (192 k-points) on 4 vCPUs (AMD EPYC).", "Our DFT code, r²SCAN single point with band energies, 2 runs (8 atoms, 108 k-points): 18 s (bands at 8 k-points) and 38 s (bands at 95 k-points) on 4 vCPUs (AMD EPYC).", "Our DFT code, HSE06 single point with band energies (8 atoms, 4×4×4 k-mesh, bands at 1 k-point): 74 s on 16 vCPUs (Intel Xeon).", "Our DFT code, r²SCAN single point with band energies (8 atoms, 108 k-points, bands at 4 k-points): 7 s on 4 vCPUs (AMD EPYC).", "Our DFT code, r²SCAN DFPT Γ-point phonons, permittivity and Born charges with their ground state (8 atoms, 108 k-points, further k-points of its own for the field's response): 93 s on 16 vCPUs (Intel Xeon).", "Our DFT code, r²SCAN DFPT Γ-point phonons with their ground state (8 atoms, 384 k-points): 3.1 min on 16 vCPUs (Intel Xeon).", "pydefect, finite-size charge corrections, 29 runs: 1 to 3 s each on 4 vCPUs (AMD EPYC), summing to 56 s.", "Its runs, timed or not, include those on the perfect crystal, and any on an element, but not those behind its hull of competing phases."]}}